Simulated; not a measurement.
{"material": "amorphous In₅₂Sn₂₈Zn₂₀ oxide", "family": "amorphous oxide semiconductors", "design": {"base": "In", "second": "Sn", "second_percent": 28, "third": "Zn", "third_percent": 20, "fourth": null, "fourth_percent": 0}, "nominal_atomic_percent": {"In": 20.47, "O": 60.63, "Sn": 11.02, "Zn": 7.87}, "method": "One cell of this glass, which learned potentials quenched from the melt and DFT then relaxed. One cell's values scatter about the glass's. Springs kept the hot anions from pairing. So fast a quench leaves more disorder than a real glass has, and the composition may really crystallise or unmix. VASP then calculated the cells in r²SCAN+rVV10 at one k-point, without spin. A cell counts as relaxed if no force is over 0.15 eV/Å. A learned potential proposes how the ions follow a strain or a field, and directions in which it slides are pinned. That can leave one cell's modulus a fifth too high. The moduli are Voigt's averages, an upper bound. Neighbours are counted within 1.32 times the cation's usual distance to its three nearest anions, and their means are over the cations. The mean bond length averages each kind of bond's median. The formation energy is from the elements' crystals and molecules, whose runs had their own cutoff and k-meshes, with no correction. The electrons' responses are plain r²SCAN's. ε∞ is from our DFT code, by perturbation theory on a 3×3×3 mesh, with the cells as VASP had relaxed them. The ions' part of κ is VASP's, with Born charges from a finite field at one k-point. The spectrum is VASP's, of independent electrons on a 3×3×3 mesh, with the empty bands raised by HSE06's shift. Tauc's line is fitted where α is 30,000 to 200,000 per cm, and no gap is given where it ends well below the cells' lowest transitions. The index is at 633 nm, from our DFT code's ε∞, with that spectrum's dispersion.", "check_against_measurements": {"summary": "Against measurements on dense films and bulk glasses of oxides and oxynitrides, this method's mean error, and its root-mean-square error in a change, were: density 1% low and 5% (45 cases); Young's modulus 18% low and 21% (29 cases); index 1% high and 3% (34 cases); dielectric constant κ 3% low and 37% (76 cases); Tauc gap 13% low and 23% (31 cases, and 1 with no value). Over amorphous materials of all sorts, they were 1% high and 2% for 50 bond lengths, and 1% high and 13% for 53 coordination numbers. No formation energy or thermal conductivity was compared. Those cases had ε∞ from VASP's finite field at one k-point, so the index and κ with our DFT code's ε∞ haven't been compared with measurements.", "properties": {"density": {"bar": "met", "least_change_taken_as_resolved": "12%"}, "Young's modulus": {"bar": "missed, with an error in a change of 21% (23% among films), against a bar of 11% and 64% for predicting no change", "least_change_taken_as_resolved": "26%"}, "refractive index": {"bar": "missed, with an error in a change of 4.1% among films, against a bar of 3.5% and 19% for predicting no change", "least_change_taken_as_resolved": "7%"}, "dielectric constant κ": {"bar": "missed, with an error in a change of 37% (45% among films), against a bar of 15% and 90% for predicting no change", "least_change_taken_as_resolved": "57%"}, "mean bond length": {"bar": "missed, with an error in a change of 2.7% among films, against a bar of 2% and 22% for predicting no change", "least_change_taken_as_resolved": "4%"}, "mean coordination number": {"bar": "missed, with an error in a change of 13% (15% among films), against a bar of 10% and 69% for predicting no change", "least_change_taken_as_resolved": "17%"}}}, "atoms_in_the_cell": {"In": 20, "O": 60, "Sn": 11, "Zn": 8}, "density_g_per_cm3": 6.645, "youngs_modulus_gpa": 117.661, "mean_coordination": 5.333, "mean_bond_length_angstrom": 2.099, "formation_energy_ev_per_atom": -1.745, "static_dielectric_constant": 16.845, "refractive_index": 2.203, "bulk_modulus_gpa": 109.556, "shear_modulus_gpa": 44.535, "electronic_dielectric_constant": 4.495, "hse06_gap_between_levels_at_gamma_ev": 1.988, "failures": [], "structure_from_the_learned_potential": {"cubic_cell_side_angstrom": 10.854, "positions_angstrom": {"In": [[0.106, 3.884, 8.045], [8.353, 1.996, 3.004], [3.003, 9.197, 0.472], [10.023, 7.458, 6.338], [5.943, 0.781, 5.651], [8.266, 9.272, 8.458], [5.787, 0.588, 0.136], [8.767, 1.423, 7.815], [2.824, 2.058, 10.227], [8.124, 5.919, 8.544], [4.046, 8.276, 4.923], [8.046, 4.936, 1.136], [0.617, 1.074, 1.434], [2.434, 7.908, 7.835], [0.476, 4.417, 1.525], [3.404, 6.501, 2.304], [4.451, 10.342, 8.134], [5.663, 3.018, 8.513], [5.282, 3.787, 0.804], [8.071, 3.877, 6.067]], "O": [[4.777, 10.148, 1.713], [6.324, 5.628, 0.157], [10.507, 6.473, 1.437], [6.629, 4.786, 7.767], [4.755, 9.358, 10.03], [6.888, 3.292, 2.185], [1.867, 9.908, 7.969], [2.006, 0.155, 2.63], [6.716, 2.582, 10.381], [2.285, 5.319, 1.066], [9.728, 7.528, 8.427], [7.969, 6.054, 2.897], [5.629, 9.705, 4.652], [7.241, 8.437, 1.061], [1.75, 2.454, 8.399], [4.867, 4.944, 2.681], [1.154, 6.872, 6.581], [6.49, 10.297, 7.365], [4.248, 8.596, 7.007], [10.207, 9.273, 2.277], [5.208, 7.619, 3.028], [6.887, 7.653, 8.841], [8.329, 8.622, 6.376], [3.637, 6.262, 8.312], [8.0, 8.618, 3.695], [6.4, 4.384, 4.924], [7.513, 10.531, 10.039], [1.321, 2.772, 0.599], [10.395, 1.381, 3.245], [4.793, 1.644, 4.102], [3.977, 3.981, 9.989], [2.202, 8.276, 2.203], [7.014, 2.202, 7.024], [4.007, 0.852, 6.621], [4.585, 1.252, 9.291], [9.384, 5.336, 6.898], [2.372, 9.375, 4.955], [4.297, 3.668, 6.955], [1.518, 1.457, 5.452], [4.052, 7.11, 0.318], [9.115, 3.562, 4.27], [4.273, 1.915, 1.087], [9.463, 3.46, 1.355], [7.86, 0.81, 4.73], [9.248, 3.097, 8.986], [10.044, 8.991, 10.443], [10.68, 9.627, 5.099], [1.749, 7.695, 9.958], [9.964, 2.565, 6.543], [7.421, 0.17, 1.954], [9.014, 5.815, 10.352], [0.969, 4.194, 3.598], [9.744, 0.829, 0.346], [3.051, 6.399, 4.386], [1.34, 4.038, 6.176], [10.614, 6.87, 4.326], [5.656, 6.862, 5.636], [9.854, 10.614, 8.082], [0.83, 5.275, 9.521], [1.848, 0.025, 10.671]], "Sn": [[9.414, 7.463, 2.828], [6.337, 9.388, 2.783], [1.088, 9.447, 3.463], [6.202, 6.034, 3.861], [0.039, 2.672, 4.735], [10.64, 7.028, 10.221], [5.9, 7.618, 10.563], [2.819, 5.689, 10.024], [8.744, 10.007, 0.725], [2.788, 2.443, 6.675], [1.334, 5.663, 4.973]], "Zn": [[3.825, 0.808, 2.714], [8.791, 10.027, 4.95], [5.486, 3.263, 3.65], [0.482, 10.301, 9.347], [6.364, 8.554, 6.412], [1.289, 10.492, 6.227], [4.955, 5.54, 6.993], [8.727, 2.426, 10.675]]}}, "structure_relaxed_by_dft": {"cubic_cell_side_angstrom": 10.831, "positions_angstrom": {"In": [[0.118, 3.871, 8.016], [8.337, 2.003, 2.997], [3.011, 9.181, 0.478], [9.997, 7.435, 6.304], [5.916, 0.765, 5.643], [8.322, 9.249, 8.458], [5.792, 0.607, 0.13], [8.727, 1.417, 7.793], [2.817, 2.06, 10.2], [8.126, 5.865, 8.531], [4.083, 8.302, 4.918], [8.016, 4.907, 1.131], [0.635, 1.057, 1.444], [2.419, 7.889, 7.805], [0.479, 4.41, 1.513], [3.4, 6.495, 2.311], [4.424, 10.329, 8.129], [5.646, 3.026, 8.497], [5.254, 3.786, 0.809], [8.049, 3.861, 6.042]], "O": [[4.764, 10.14, 1.676], [6.31, 5.617, 0.126], [10.516, 6.475, 1.43], [6.604, 4.786, 7.748], [4.757, 9.321, 9.994], [6.861, 3.281, 2.187], [1.88, 9.892, 7.969], [2.013, 0.144, 2.661], [6.715, 2.589, 10.364], [2.303, 5.289, 1.072], [9.731, 7.497, 8.402], [7.958, 6.045, 2.875], [5.558, 9.77, 4.556], [7.235, 8.422, 1.031], [1.755, 2.442, 8.366], [4.866, 4.95, 2.667], [1.141, 6.825, 6.58], [6.479, 10.279, 7.361], [4.255, 8.568, 7.013], [10.186, 9.266, 2.256], [5.211, 7.612, 3.005], [6.875, 7.631, 8.772], [8.285, 8.572, 6.378], [3.638, 6.252, 8.291], [7.976, 8.595, 3.678], [6.392, 4.385, 4.904], [7.526, 10.523, 10.003], [1.315, 2.76, 0.597], [10.369, 1.364, 3.238], [4.68, 1.703, 4.168], [3.973, 3.973, 9.953], [2.192, 8.26, 2.211], [6.982, 2.198, 7.006], [3.989, 0.832, 6.615], [4.58, 1.258, 9.278], [9.367, 5.324, 6.861], [2.327, 9.28, 5.008], [4.282, 3.658, 6.925], [1.503, 1.431, 5.426], [4.05, 7.089, 0.323], [9.105, 3.574, 4.247], [4.263, 1.92, 1.096], [9.446, 3.447, 1.351], [7.828, 0.822, 4.714], [9.209, 3.128, 8.944], [10.008, 8.977, 10.396], [10.614, 9.591, 5.099], [1.752, 7.686, 9.944], [9.937, 2.542, 6.519], [7.407, 0.182, 1.935], [8.979, 5.844, 10.356], [0.986, 4.181, 3.581], [9.759, 0.825, 0.32], [3.073, 6.393, 4.401], [1.347, 4.022, 6.152], [10.609, 6.858, 4.295], [5.655, 6.856, 5.625], [9.876, 10.617, 8.041], [0.829, 5.258, 9.508], [1.861, 0.032, 10.668]], "Sn": [[9.399, 7.452, 2.808], [6.324, 9.375, 2.752], [1.082, 9.422, 3.485], [6.202, 6.039, 3.85], [0.038, 2.664, 4.717], [10.63, 7.019, 10.2], [5.892, 7.597, 10.514], [2.819, 5.683, 10.004], [8.74, 10.0, 0.726], [2.786, 2.423, 6.625], [1.348, 5.651, 4.956]], "Zn": [[3.834, 0.815, 2.729], [8.704, 9.987, 4.974], [5.447, 3.264, 3.649], [0.495, 10.307, 9.342], [6.322, 8.398, 6.685], [1.227, 10.465, 6.242], [4.929, 5.518, 6.943], [8.739, 2.422, 10.636]]}}, "run_times": ["r²SCAN response to a field in our DFT code, 4 runs (97 to 99 atoms): 27 to 30 s each on one H100."]}